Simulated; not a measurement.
{"formula": "SmPO4", "space_group": "P6_422", "property": "band gap under pressure", "method": {"name": "r²SCAN, from cells of slightly less and more volume with the shape and atoms relaxed, at 0 K", "program": "our DFT code", "known_error": "In our tests of r²SCAN on nine mostly stiff crystals without moments, the gap's dE/d ln V was on average 1.0 eV from the measured one and its dE/dP 7 meV per GPa, though a soft crystal's error per GPa can be many times that; none of those tests used our PAW files with 4f in the core."}, "notes": ["With 4f held in the core, the band edges are those of the other electrons, and the real crystal may have a 4f level between them.", "The remaining notes are on the crystal's structure and ground state.", "A real form can lie above another if it is made at high pressure or temperature. DFT can also misrank two forms, as r²SCAN puts rutile above anatase, and hcp Co above bcc.", "Sm is calculated as trivalent, with its 4f electrons held in the core, so their moment and levels are left out. Its PAW file is pslibrary's, regenerated with an added f projector that was set by agreement with VASP.", "Sm's empty 4f level may really lie below the conduction band, and narrow the gap.", "The gap in r²SCAN is usually too narrow, unless a real 4f level lies inside it."], "structure": {"cell": {"a": 7.033, "c": 6.299}, "sites": [["Sm", "3c", 0.5, 0, 0], ["P", "3d", 0.5, 0, 0.5], ["O", "12k", 0.1382, 0.4454, 0.6832]], "relaxed_in": "r²SCAN", "starting_structure": "a measured one from the Crystallography Open Database"}, "values": {"gap_slope_with_pressure_meV_per_GPa": 48.5, "gap_slope_with_log_volume_eV": -5.34, "least_direct_gap_slope_with_log_volume_eV": -5.34, "hydrostatic_bulk_modulus_GPa": 110}, "measured": ["Measured on SmPO4 (P21/c): bulk modulus 127 GPa (polycrystal)."], "ground_state": {"method": "r²SCAN", "program": "our DFT code", "energy_above_hull_meV_per_atom": 28, "band_gap_eV": 6.05, "magnetic_order_without_4f_moments": "none"}, "notes_on_the_results": {"notes": ["With 2% less and more volume (steps of 0.02 in ln V), and the shape and atoms relaxed, the pressure changes by +2.30 and −2.10 GPa, which is a bulk modulus of 110 GPa. Each 1% of volume changes a by 0.38% and c by 0.24%.", "The r²SCAN gap changes by +106 meV when squeezed and by −107 meV when stretched, so dE/d ln V is −5.34 eV and dE/dP is 48.5 meV per GPa.", "The gap stays direct, so the least direct gap has nearly the same slope.", "The remaining notes are on the crystal's structure and ground state.", "The crystal's relaxation began in space group P3_121 with 18 atoms in the primitive cell, and ended within 0.03 Å of the higher symmetry of space group P6_422.", "The crystal lies 28 meV per atom above another structure of this formula, a measured one (COD 9001651) in space group P2_1/c."]}, "run_times": {"this_property": ["Our DFT code, r²SCAN relaxation in a fixed cell, 5 runs (18 atoms, 162 k-points): from 14 s (1 step) to 29 s (4 steps) on 16 vCPUs (AMD EPYC), summing to 96 s.", "Our DFT code, r²SCAN single point with band energies (18 atoms, 48 k-points, bands at 50 k-points): 9 s on 16 vCPUs (AMD EPYC).", "Our DFT code, r²SCAN single point with band energies, 2 runs (18 atoms, 48 k-points, bands at 33 k-points): 23 to 30 s each on 4 vCPUs (AMD EPYC).", "Together these used 32 vCPU-minutes."]}}